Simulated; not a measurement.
{"formula": "CuPO4", "space_group": "I-4", "property": "relaxed structure and formation energy", "method": {"name": "r²SCAN", "program": "dft", "known_error": "On oxides and halides in our tests, it missed measured formation enthalpies by 0.07 eV per atom and volumes by 1% on average. Its competing phases and elements may have used any of our builds. Put on one zero, their energies agreed within 0.13 meV per atom in nine of ten, but about one magnetic run in fifty ended in another state."}, "notes": ["The hull is built from a list of measured and predicted phases of these elements, in the same method. Most of those were relaxed by a learned potential and then loosely by DFT, which in a few left the potential's cell as it was.", "In our tests the cohesive energies of 22 transition metals missed by 0.4 eV per atom on average, and a compound carries its elements' errors in proportion.", "The formation energy is relative to fcc Cu, black P (measured enthalpies usually start from red P or else from white P, which lies higher) and O₂ molecules.", "In our tests on oxides and fluorides of Cu or Ag that is beyond divalent, the gap in r²SCAN was typically 45 to 65% narrower than HSE06's, which may itself be too wide."], "caution": "Some of these results are doubtful; see the notes after them.", "structure": {"cell": {"a": 5.513, "c": 4.678}, "sites": [["Cu", "2a", 0, 0, 0], ["P", "2c", 0, 0.5, 0.25], ["O", "8g", 0.1219, 0.3052, 0.0619]], "relaxed_in": "r²SCAN", "before_relaxation": {"source": "a calculated one from the Materials Project", "space_group": "I-4", "cell": {"a": 5.421, "c": 5.25}, "sites": [["Cu", "2a", 0, 0, 0], ["P", "2c", 0, 0.5, 0.25], ["O", "8g", 0.1402, 0.3046, 0.0887]]}}, "values": {"formation_energy_eV_per_atom": -1.526, "energy_above_hull_meV_per_atom": 137, "cohesive_energy_eV_per_atom": 4.63, "band_gap_eV": 0.51, "gap_is_direct": false, "least_direct_gap_eV": 1.03, "density_g_per_cm3": 3.7, "volume_Å3_per_atom": 11.85, "magnetic_order": "none", "dimensions_of_bonding": 3, "is_polar": false, "nearest_neighbours_Å": {"P–O": 1.54, "Cu–O": 1.83}, "neighbours": {"Cu": "4 O at 1.83 Å [CuO₄, with angles of 91 and 162°]", "P": "4 O at 1.54 Å", "O": "1 P at 1.54 Å and 1 Cu at 1.83 Å (P–O–Cu 125°)"}, "lowest_mixture_of_other_formulas": [{"formula": "Cu2P2O7", "space_group": "C2/c", "share_of_atoms": 0.917, "formation_energy_eV_per_atom": -1.811, "structure_is_from": "the Materials Project"}, {"formula": "O2", "space_group": "C2/m", "share_of_atoms": 0.083, "formation_energy_eV_per_atom": -0.028, "structure_is_from": "the Materials Project"}], "energy_above_that_mixture_meV_per_atom": 137}, "notes_on_the_results": {"notes": ["DFT reaches this structure both by itself and after a learned potential has taken the relaxation's first steps. No distortion of lower symmetry was looked for, except any that an order of spins or orbitals brings, so the crystal may be unstable against one.", "With a gap as narrow as this crystal's, r²SCAN can put the wrong valley lowest, as it does in Ge.", "Through its 4 O, Cu shares corners with 4 P. Through its 4 O, P shares corners with 4 Cu.", "Another structure of this formula, one built by analogy with a form of AuPO₄, in space group C2/c, lies 64 meV per atom below the crystal. That structure has a formation energy of −1.589 eV per atom and 12.4 Å³ per atom, and is listed with 12 atoms in its primitive cell. On its own mesh of k-points, that structure's gap is 1.0 eV in r²SCAN (a full calculation, which looks between those k-points, may find it up to 1 eV narrower, or closed).", "No lower state came from starting with parallel or opposed spins.", "The band gap is indirect, from the zone-boundary point k = (1, 0, 0) to Γ. The least direct gap lies at a point near k = (0.13, 0.43, 0). Here k is in the reciprocal axes of the conventional cell."]}, "run_times": {"relaxation_and_ground_state": ["The learned potential PET-MAD, first guess at the structure, which DFT may not use (6 atoms): 14 s on 4 vCPUs (AMD EPYC).", "r²SCAN single point, 7 runs (6 atoms): from 5 s (192 k-points, light settings) to 10 s (8×8×8 k-mesh) on 4 vCPUs (AMD EPYC), summing to 54 s.", "r²SCAN single point (12 atoms, 108 k-points, spin-polarised, light settings): 6 s on 16 vCPUs (AMD EPYC).", "r²SCAN relaxation, 3 runs (6 atoms): from 6 s (5×5×5 k-mesh, 2 steps) to 12 s (256 k-points, 7 steps) on 4 vCPUs (AMD EPYC), summing to 29 s.", "r²SCAN single point with band energies, 2 runs (6 atoms, 7×7×7 k-mesh): 8 s (bands at 19 k-points) and 11 s (bands at 216 k-points) on 4 vCPUs (AMD EPYC).", "Together these used 9.3 vCPU-minutes."]}}